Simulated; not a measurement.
{"formula": "Cs2Cd3SiAs4", "space_group": "C222", "property": "effective masses", "method": {"name": "r²SCAN+rVV10 without spin–orbit coupling or phonons, as the bare bands' conductivity masses, averaged over each edge's carriers at 300 K", "program": "The DFT code and BoltzTraP2 26.3.1", "known_error": "In our tests against HSE06 with spin–orbit coupling, r²SCAN's mean masses were 8% off for the electrons of 12 semiconductors and 13% off for the holes of nine, which were mostly too light."}, "notes": ["A carrier's mass is the harmonic mean over directions.", "The distance to the next band is the least at one k-point, among the states within 0.1 eV of the edge.", "Coordinates of k are in the reciprocal axes of the conventional cell."], "caution": "The crystal's structure or ground state is in some doubt; see the notes after the results.", "values": {"electron_mass_mₑ": 0.22, "electron_masses_by_direction_mₑ": {"along c": 0.17, "along a": 0.17, "along b": 0.48}, "electron_density_of_states_mass_mₑ": 0.22, "effective_density_of_conduction_states_at_300_K_per_cm3": 2.5e+18, "conduction_bottom_at": "Γ", "distance_to_the_next_conduction_band_eV": 1.06, "hole_mass_mₑ": 0.48, "hole_masses_by_direction_mₑ": {"along a": 0.3, "along c": 0.34, "along b": 34}, "hole_density_of_states_mass_mₑ": 1.4, "effective_density_of_valence_states_at_300_K_per_cm3": 4.3e+19, "valence_top_at": "zone-boundary point k = (0.5, 0.5, 0.5)", "distance_to_the_next_valence_band_eV": 0.02}, "structure": {"cell": {"a": 6.192, "b": 14.949, "c": 6.134}, "sites": [["Cs", "4k", 0.25, 0.25, 0.2304], ["Cd", "2a", 0, 0, 0], ["Cd", "2b", 0, 0.5, 0], ["Cd", "2c", 0.5, 0, 0.5], ["Si", "2d", 0, 0, 0.5], ["As", "8l", 0.2176, 0.104, 0.716]], "relaxed_in": "r²SCAN+rVV10", "starting_structure": "a calculated one, made by putting other elements into a structure from the Materials Project or the Crystallography Open Database and relaxing it with the learned potential PET-OMat"}, "ground_state": {"method": "r²SCAN+rVV10", "program": "dft", "energy_above_hull_meV_per_atom": 16, "magnetic_order": "none"}, "notes_on_the_results": {"notes": ["The remaining notes are on the crystal's structure and ground state.", "At its size, the gap in r²SCAN+rVV10 is typically 20 to 40% too narrow, by our tests, and can be under half the real one."]}, "run_times": {"this_property": ["r²SCAN+rVV10 single point with band energies, 6 runs (10 atoms, 90 k-points): from 15 s (bands at 42 k-points) to 49 s (bands at 320 k-points) on 16 vCPUs, summing to 3.1 min.", "r²SCAN+rVV10 single point with band energies (10 atoms, 90 k-points, bands at 1 k-point): 28 s on 4 vCPUs (Intel Xeon).", "BoltzTraP2, band interpolation and Boltzmann transport (10 atoms, 4 bands, 741 irreducible k-points): 18 s on 4 vCPUs (Intel Xeon).", "Together these used 53 vCPU-minutes."]}}